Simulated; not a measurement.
{"formula": "V4Cr3", "space_group": "R-3m", "property": "relaxed structure and formation energy", "method": {"name": "r²SCAN", "program": "dft", "known_error": "On magnetic metals in our tests, it missed measured formation enthalpies by 0.08 eV per atom and volumes by 2% on average. Its competing phases and elements may have used any of our builds. Put on one zero, their energies agreed within 0.13 meV per atom in nine of ten, but about one magnetic run in fifty ended in another state."}, "notes": ["A learned potential took the relaxation's first steps, and DFT finished it. No distortion of lower symmetry was looked for, except any that an order of spins or orbitals brings, so the crystal may be unstable against one.", "The hull is built from a list of measured and predicted phases of these elements, in the same method. Most of those were relaxed by a learned potential and then loosely by DFT, which in a few left the potential's cell as it was.", "In our tests the cohesive energies of 22 transition metals missed by 0.4 eV per atom on average, and a compound carries its elements' errors in proportion.", "The states at the Fermi level are averaged over about 0.1 eV.", "A label such as V1 counts that element's sites, in the structure's order.", "The formation energy is relative to bcc V and antiferromagnetic bcc Cr.", "r²SCAN puts the magnetic metals Cr, Fe and Co too low in energy beside many of their compounds, so one that has been made can seem unstable, most of all where that element is among its competing phases. In our tests, the formation energies of CoSb, Co₂P, Zr₂Co, HfCo₂, FeGe, FeSi and Cr₃Si lay about 0.1 to 0.2 eV per atom above measured ones, but those of Pt's alloys with Cr or Fe (CrPt₃, FePt, FePt₃ and Fe₃Pt) lay about as far below.", "r²SCAN can give a metal moments that are too large, or that the real one lacks, and can choose the wrong order."], "caution": "Some of these results are doubtful; see the notes after them.", "values": {"formation_energy_eV_per_atom": 0.056, "energy_above_hull_meV_per_atom": 56, "cohesive_energy_eV_per_atom": 4.11, "band_gap_eV": 0.0, "states_at_fermi_level_per_eV_per_atom": 0.93, "unenhanced_sommerfeld_coefficient_mJ_per_K2_per_mol_of_atoms": 2.2, "density_g_per_cm3": 6.75, "volume_Å3_per_atom": 12.63, "magnetic_order": "antiferromagnetic", "kind_of_order_is_decided_in_this_method": true, "net_moment_μB_per_formula_unit": 0.0, "dimensions_of_bonding": 3, "is_polar": false, "nearest_neighbours_Å": {"V–Cr": 2.5}, "neighbours": {"V1": "7 Cr (3 at 2.50, 1 at 2.67 and 3 at 2.94 Å) and 7 V (3 at 2.52, 1 at 2.61 and 3 at 2.91 Å)", "V2": "9 Cr (3 at 2.51 and 6 at 2.94 Å) and 5 V (3 at 2.52, 1 at 2.61 and 1 at 2.62 Å)", "Cr1": "12 V (6 at 2.50 and 6 at 2.94 Å) and 2 Cr at 2.62 Å", "Cr2": "10 V (3 at 2.51, 1 at 2.67 and 6 at 2.94 Å) and 4 Cr (3 at 2.52 and 1 at 2.62 Å)"}, "lowest_mixture_of_other_formulas": [{"formula": "V", "share_of_atoms": 0.571}, {"formula": "Cr", "share_of_atoms": 0.429}], "energy_above_that_mixture_meV_per_atom": 56}, "structure": {"cell": {"a": 4.081, "c": 18.394}, "sites": [["V", "6c", 0, 0, 0.2871], ["V", "6c", 0, 0, 0.4288], ["Cr", "3a", 0, 0, 0], ["Cr", "6c", 0, 0, 0.1422]], "relaxed_in": "r²SCAN", "before_relaxation": {"source": "a calculated one from the Alexandria database", "space_group": "R-3m", "cell": {"a": 4.12, "c": 17.887}, "sites": [["V", "6c", 0, 0, 0.2855], ["V", "6c", 0, 0, 0.43], ["Cr", "3a", 0, 0, 0], ["Cr", "6c", 0, 0, 0.1425]]}}, "notes_on_the_results": {"notes": ["Another structure of this formula, one from Alexandria in space group Cm, lies 13 meV per atom below the crystal. That structure has a formation energy of 0.042 eV per atom and 12.7 Å³ per atom, and is listed with 7 atoms in its primitive cell. On its own mesh of k-points, that structure's gap is zero in r²SCAN."]}, "run_times": {"relaxation_and_ground_state": ["The learned potential PET-OMat, first guess at the structure, which DFT may not use (7 atoms): 9 s on 4 vCPUs (Intel Xeon).", "r²SCAN single point, 25 runs: from 5 s (7 atoms, 108 k-points, spin-polarised) to 46 s (7 atoms, 1,323 k-points, spin-polarised) on 4 vCPUs, summing to 8.1 min.", "r²SCAN relaxation, 7 runs (7 atoms): from 18 s (392 k-points, spin-polarised, 8 steps) to 97 s (1,323 k-points, spin-polarised, 5 steps) on 4 vCPUs, summing to 6.0 min.", "r²SCAN single point (7 atoms, 338 k-points, spin-polarised, light settings): 5.8 min on 4 vCPUs (Intel Xeon Platinum 8259CL).", "r²SCAN single point with band energies (7 atoms, 1,323 k-points, bands at 264 k-points, spin-polarised): 69 s on 4 vCPUs (Intel Xeon Platinum 8488C).", "Together these used 85 vCPU-minutes."]}}